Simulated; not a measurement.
{"formula": "YScPdGa", "space_group": "Amm2", "property": "Bader charges", "method": {"name": "r²SCAN, with Bader's analysis of the density", "program": "our DFT code", "known_error": "In our tests on over 100 crystals, our DFT code's and VASP's mean charges of an element differed by 0.01 e in the median, and by about 0.3 e at most, in perchlorates, where our DFT code's match a calculation with all the electrons."}, "notes": ["A Bader charge is not an oxidation state: in a salt it's usually smaller, and in an alloy it also counts how the atoms share the space.", "Our own script averages the atoms' charges, and gives any maximum of the density on a bond between two like atoms of a non-metal or metalloid to those atoms.", "Electrons between the atoms, as in an electride, count as an atom's unless the density has a maximum there."], "structure": {"cell": {"a": 4.36, "b": 3.545, "c": 10.948}, "sites": [["Y", "2a", 0, 0, 0], ["Sc", "2b", 0.5, 0, 0.2828], ["Pd", "2b", 0.5, 0, 0.578], ["Ga", "2a", 0, 0, 0.729]], "relaxed_in": "r²SCAN", "starting_structure": "a calculated one from the Alexandria database"}, "values": {"mean_charges_e": {"Y": 1.62, "Sc": 1.5, "Pd": -1.75, "Ga": -1.37}, "mean_basin_volumes_Å3": {"Y": 16.3, "Sc": 12.9, "Pd": 28.5, "Ga": 26.8}}, "ground_state": {"method": "r²SCAN", "program": "our DFT code", "energy_above_hull_meV_per_atom": 64, "magnetic_order": "none"}, "run_times": {"this_property": ["Our DFT code, r²SCAN single point with Bader charges (4 atoms, 2,700 k-points): 47 s on 4 vCPUs (AMD EPYC)."]}}